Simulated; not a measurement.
{"formula": "GdAcO3", "space_group": "Pnma", "property": "band gap", "method": {"name": "HSE06, without phonons or spin–orbit coupling, but for the values that name the coupling", "program": "dft", "known_error": "In our tests on crystals other than halides to which it gave 4 to 6 eV, HSE06 missed 14 measured band gaps by 0.4 eV on average, nearly always too narrow, and 28 edges of absorption by as much, either way."}, "notes": ["HSE06's band edges were sought on its k-mesh, at points where the ground state's bands lie at or near their edges, and where its own levels pointed to a narrower gap. So a place that symmetry doesn't fix is usually taken from those bands, and is only rough.", "That is with the moments along c, and is only an estimate, since a magnet's band edges may be other states in the two methods.", "Coordinates of k are in the reciprocal axes of the conventional cell.", "The remaining notes are on the crystal's structure and ground state.", "r²SCAN can choose the wrong magnetic order, or give one to a crystal that really has none."], "caution": "The crystal's structure or ground state is in some doubt; see the notes after the results.", "structure": {"cell": {"a": 6.252, "b": 8.724, "c": 6.063}, "sites": [["Gd", "4a", 0, 0, 0], ["Ac", "4c", 0.0491, 0.25, 0.4851], ["O", "4c", 0.4457, 0.25, 0.622], ["O", "8d", 0.1972, 0.5656, 0.696]], "relaxed_in": "r²SCAN", "starting_structure": "a calculated one from the Open Quantum Materials Database"}, "values": {"band_gap_eV": 5.58, "gap_type": "indirect", "valence_top_at": "near k = (0.18, 0.03, 0.35)", "conduction_bottom_at": "Γ", "least_direct_gap_eV": 5.65, "least_direct_gap_at": "Γ", "band_gap_with_spin_orbit_eV": 5.52}, "ground_state": {"method": "r²SCAN", "program": "dft", "energy_above_hull_meV_per_atom": 8, "band_gap_eV": 4.68, "band_gap_with_spin_orbit_eV": 4.62, "magnetic_order": "antiferromagnetic", "kind_of_order_is_decided_in_this_method": false}, "notes_on_the_results": {"notes": ["The gap with spin–orbit coupling is HSE06's, less the 0.06 eV that the coupling takes from the gap in r²SCAN on this structure.", "The remaining notes are on the crystal's structure and ground state.", "The magnetic order is undecided, since the lowest states are too close to rank with confidence.", "The gap depends on the order: in r²SCAN and on the same k-points, another state, with a net moment of 3.5 μB per formula unit, has a gap that is 0.26 eV narrower."]}, "run_times": {"this_property": ["HSE06 single point with band energies (20 atoms, 18 k-points, bands at 4 k-points, spin-polarised): 45 s on 32 vCPUs (Intel Xeon)."]}}